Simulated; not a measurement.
{"material": "amorphous Ge₂₈Se₃₆Te₃₆", "family": "selector and phase-change alloys", "design": {"base": "Te", "second": "Ge", "second_percent": 28, "third": "Se", "third_percent": 36, "fourth": null, "fourth_percent": 0}, "nominal_atomic_percent": {"Ge": 28.0, "Se": 36.0, "Te": 36.0}, "method": "One cell of this glass, which learned potentials quenched from the melt and DFT then relaxed. One cell's values scatter about the glass's. The melts were cooled under a load, which was chosen to bring six trial glasses near their measured densities. So fast a quench leaves more disorder than a real glass has, and the composition may really crystallise or unmix. VASP then calculated the cells in r²SCAN+rVV10 at one k-point, without spin. A cell counts as relaxed if no force is over 0.15 eV/Å. A learned potential proposes how the ions follow a strain or a field, and directions in which it slides are pinned. That can leave one cell's modulus a fifth too high. The moduli are Voigt's averages, an upper bound. Neighbours are counted within 0.4 Å of the sum of their covalent radii but not across four-membered rings, and their means are over the atoms. The mean bond length averages each kind of bond's median. The formation energy is from the elements' crystals and molecules, whose runs had their own cutoff and k-meshes, with no correction. The electrons' responses are plain r²SCAN's. The spectrum is of independent electrons on a finer mesh, with the empty bands raised by HSE06's shift. Tauc's line is fitted where α is 100,000 to 400,000 per cm. The index is at 1550 nm, from that spectrum alone. The index leaves out the defects' absorption, below the Tauc gap or under 0.25 eV in r²SCAN. A nearly gapless cell's index can be a fifth from the others'.", "check_against_measurements": {"summary": "Against measurements on chalcogenide films and glasses, this method's mean error, and its root-mean-square error in a change, were: density 3% low and 4% (32 cases, and 1 with no value); Young's modulus 14% low and 20% (32 cases); index 7% high and 11% (18 cases); dielectric constant κ 4% high and 24% (8 cases, and 2 with no value); Tauc gap 22% low and 29% (27 cases). Over amorphous materials of all sorts, they were 1% high and 2% for 50 bond lengths, and 1% high and 13% for 53 coordination numbers. Between like materials the Tauc gap did no better than predicting no change. There were too few cases to judge dielectric constant κ. No formation energy or thermal conductivity was compared.", "properties": {"density": {"bar": "met", "least_change_taken_as_resolved": "10%"}, "Young's modulus": {"bar": "missed, with an error in a change of 20%, against a bar of 13% and 44% for predicting no change", "least_change_taken_as_resolved": "22%"}, "refractive index": {"bar": "missed, with an error in a change of 11%, against a bar of 3.5% and 22% for predicting no change", "least_change_taken_as_resolved": "13%"}, "mean bond length": {"bar": "missed, with an error in a change of 2.7% among films, against a bar of 2% and 22% for predicting no change", "least_change_taken_as_resolved": "4%"}, "mean coordination number": {"bar": "missed, with an error in a change of 13% (15% among films), against a bar of 10% and 69% for predicting no change", "least_change_taken_as_resolved": "17%"}}, "failed": {"Tauc gap, between like materials": "an error in a change of 29%, against a bar of 9% and 24% for predicting no change"}}, "atoms_in_the_cell": {"Ge": 28, "Se": 36, "Te": 36}, "density_g_per_cm3": 4.876, "youngs_modulus_gpa": 18.061, "mean_coordination": 2.6, "mean_bond_length_angstrom": 2.521, "formation_energy_ev_per_atom": -0.076, "bulk_modulus_gpa": 15.26, "shear_modulus_gpa": 6.932, "failures": [], "structure_from_the_learned_potential": {"cubic_cell_side_angstrom": 14.703, "positions_angstrom": {"Ge": [[7.336, 11.051, 2.24], [10.04, 9.283, 5.333], [13.344, 9.227, 0.151], [8.004, 1.793, 7.444], [5.85, 4.272, 5.461], [4.207, 13.105, 4.836], [10.041, 1.111, 0.14], [1.274, 6.982, 13.563], [10.374, 4.625, 12.636], [4.651, 2.409, 12.21], [10.117, 8.627, 1.898], [10.43, 4.147, 8.881], [7.676, 7.089, 4.222], [6.45, 14.49, 14.27], [2.298, 5.628, 5.306], [0.669, 7.176, 2.47], [2.643, 14.619, 13.926], [14.274, 11.715, 9.296], [1.944, 1.057, 10.291], [12.359, 11.897, 12.223], [1.315, 9.989, 7.405], [7.623, 3.646, 13.637], [9.935, 11.742, 10.297], [14.48, 13.724, 5.408], [13.765, 3.166, 9.927], [6.816, 12.999, 7.331], [12.861, 0.045, 2.851], [14.037, 7.601, 5.865]], "Se": [[6.322, 0.66, 12.07], [4.127, 5.265, 6.757], [11.375, 10.02, 11.12], [1.596, 12.26, 8.162], [13.671, 12.612, 3.322], [6.029, 1.992, 6.151], [10.044, 7.073, 3.775], [4.538, 13.639, 7.111], [13.347, 1.2, 4.831], [14.57, 12.377, 11.547], [2.749, 7.274, 3.627], [7.702, 14.599, 8.878], [0.688, 13.646, 0.055], [8.054, 13.165, 5.29], [12.496, 4.179, 13.555], [14.652, 9.85, 5.426], [14.509, 9.323, 9.141], [10.18, 1.6, 6.395], [0.347, 3.179, 7.926], [3.72, 2.656, 10.044], [11.562, 2.241, 9.734], [0.325, 9.425, 1.827], [8.862, 5.602, 14.202], [5.741, 4.503, 12.515], [0.615, 5.601, 0.705], [0.947, 6.438, 7.127], [4.429, 13.608, 0.465], [7.935, 8.805, 0.974], [8.09, 3.674, 8.88], [14.428, 8.648, 12.815], [0.043, 1.75, 11.561], [11.652, 7.564, 0.409], [7.797, 5.494, 5.983], [9.218, 2.587, 12.225], [5.441, 4.224, 3.145], [13.564, 6.417, 3.856]], "Te": [[2.192, 14.257, 3.716], [11.521, 3.259, 1.106], [8.064, 12.517, 14.46], [11.464, 4.838, 6.601], [12.554, 13.101, 7.839], [1.653, 5.428, 11.544], [1.037, 0.706, 7.863], [2.976, 2.459, 14.152], [3.389, 2.113, 3.569], [3.783, 9.3, 6.938], [4.715, 10.256, 1.902], [10.79, 13.836, 11.528], [13.702, 5.653, 10.748], [3.37, 10.652, 4.362], [13.733, 1.046, 0.583], [7.385, 1.935, 0.953], [10.895, 10.711, 3.133], [9.6, 2.241, 4.012], [1.121, 3.584, 4.208], [10.164, 14.555, 2.711], [3.791, 10.404, 10.638], [10.426, 6.18, 10.524], [3.007, 13.715, 11.459], [6.431, 6.476, 2.054], [7.096, 10.509, 8.215], [6.319, 13.816, 3.467], [12.287, 11.607, 0.078], [10.234, 11.574, 7.679], [11.911, 7.478, 7.349], [3.705, 10.382, 13.588], [7.241, 9.529, 4.988], [6.849, 7.377, 9.861], [7.513, 8.786, 12.038], [7.367, 11.449, 10.938], [4.019, 7.804, 9.974], [3.755, 7.708, 13.953]]}}, "structure_relaxed_by_dft": {"cubic_cell_side_angstrom": 14.775, "positions_angstrom": {"Ge": [[7.299, 11.226, 2.229], [10.233, 9.441, 5.181], [13.47, 9.366, 0.101], [8.066, 1.795, 7.462], [5.943, 4.292, 5.364], [4.187, 13.051, 5.129], [10.068, 1.157, 0.099], [1.352, 7.168, 13.641], [10.481, 4.653, 12.612], [4.735, 2.479, 12.293], [10.143, 8.758, 1.734], [10.624, 4.043, 8.902], [7.824, 7.117, 4.191], [6.509, 14.673, 14.434], [2.373, 5.634, 5.248], [0.662, 7.239, 2.423], [2.719, 14.746, 14.11], [14.151, 11.813, 9.23], [2.044, 1.052, 10.483], [12.3, 12.019, 12.255], [1.052, 9.887, 7.473], [7.716, 3.736, 13.7], [9.718, 11.745, 10.396], [14.531, 14.072, 5.507], [13.935, 3.161, 10.085], [6.83, 13.12, 7.508], [12.907, 0.118, 2.85], [14.049, 7.522, 5.772]], "Se": [[6.364, 0.701, 12.196], [4.272, 5.4, 6.655], [11.19, 10.1, 11.354], [1.454, 12.167, 8.114], [13.716, 12.794, 3.527], [6.091, 2.028, 6.151], [10.186, 7.231, 3.662], [4.598, 13.888, 7.321], [13.341, 1.381, 4.78], [14.483, 12.475, 11.48], [2.751, 7.298, 3.567], [7.802, 14.725, 8.99], [0.739, 13.766, 0.141], [8.033, 13.134, 5.433], [12.595, 4.201, 13.564], [14.628, 9.782, 5.386], [14.102, 9.427, 9.11], [10.208, 1.468, 6.394], [0.41, 3.058, 8.06], [3.816, 2.656, 10.123], [11.742, 2.194, 9.889], [0.329, 9.515, 1.833], [8.976, 5.707, 14.155], [5.813, 4.586, 12.604], [0.567, 5.722, 0.609], [0.866, 6.297, 7.009], [4.518, 13.768, 0.602], [7.915, 8.898, 0.912], [8.278, 3.641, 8.923], [14.601, 8.823, 12.853], [0.201, 1.864, 11.789], [11.729, 7.731, 0.254], [7.992, 5.391, 5.821], [9.269, 2.61, 12.285], [5.486, 4.293, 3.069], [13.614, 6.406, 3.723]], "Te": [[2.24, 14.264, 3.851], [11.578, 3.291, 1.033], [8.201, 12.803, 14.71], [11.572, 4.653, 6.572], [12.392, 13.231, 7.883], [1.743, 5.549, 11.646], [1.007, 0.575, 8.131], [3.091, 2.533, 14.274], [3.458, 2.016, 3.526], [3.46, 9.026, 7.148], [4.721, 10.501, 1.921], [10.615, 13.87, 11.583], [13.862, 5.695, 10.79], [3.584, 10.522, 4.781], [13.813, 1.018, 0.53], [7.49, 2.068, 0.992], [10.897, 10.882, 2.93], [9.689, 2.341, 4.063], [1.242, 3.508, 4.28], [10.193, 14.749, 2.707], [3.618, 10.056, 10.817], [10.607, 6.139, 10.461], [3.024, 13.757, 11.686], [6.562, 6.582, 2.0], [6.999, 10.518, 8.146], [6.276, 13.823, 3.671], [12.414, 11.757, 0.052], [10.223, 11.511, 7.769], [11.869, 7.33, 7.2], [4.093, 10.454, 13.845], [7.41, 9.561, 5.014], [6.847, 7.435, 9.435], [7.625, 8.592, 11.75], [7.07, 11.243, 10.93], [4.076, 7.474, 10.223], [3.765, 7.795, 14.335]]}}, "run_times": ["melt and quench on a learned NEP in LAMMPS, and an anneal on PET-MAD-S 1.6, 6 runs (100 atoms): 1,349 to 1,398 s each on 4 vCPUs (AMD EPYC).", "r²SCAN+rVV10 relaxation in VASP, 6 runs (100 atoms): 503 to 2,168 s each on 16 vCPUs (AMD EPYC, Intel Xeon).", "r²SCAN response to a field in VASP, with no result, 2 runs: 100 to 101 s each on 16 vCPUs (AMD EPYC).", "r²SCAN+rVV10 elastic constants in VASP, 6 runs (100 atoms): 1,212 to 2,343 s each on 16 vCPUs (AMD EPYC).", "HSE06 levels in VASP, 4 runs (100 atoms): 173 to 261 s each on 16 vCPUs (AMD EPYC).", "r²SCAN optical spectrum in VASP, 4 runs (100 atoms): 747 to 1,306 s each on 16 vCPUs (AMD EPYC).", "r²SCAN response to a field in VASP, 2 runs (100 atoms): 1,309 to 4,167 s each on 16 vCPUs (AMD EPYC, Intel Xeon).", "r²SCAN+rVV10 force constants in VASP, 2 runs (100 atoms): 590 to 879 s each on 16 vCPUs (AMD EPYC)."]}